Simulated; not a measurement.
{"formula": "TiWB", "space_group": "Cmcm", "property": "electric field gradients and quadrupole couplings", "method": {"name": "r²SCAN", "program": "dft", "known_error": "In our tests on 74 crystals, 83 quadrupole couplings of various elements lay typically 10% from the measured ones, and within 25% four times in five, though small ones can be far off."}, "notes": ["The gradients are for atoms at rest. Vzz is the tensor's principal value of largest size. A coupling is the size of eQVzz/h, for the isotope's tabulated quadrupole moment Q (Stone, IAEA, INDC(NDS)-0833, 2021).", "Spin–orbit coupling is left out, which can move the gradients at and beside W. In our tests it moved some heavy elements' by next to nothing, and Bi's in Bi₂Se₃ by over half.", "We haven't compared a gradient at W with measurement, so the known error doesn't cover it."], "caution": "Some of these results are doubtful; see the notes after them.", "values": {"sites": {"Ti": {"Vzz_1e21_V_per_m2": 1.16, "asymmetry": 0.12, "isotope": "49Ti", "quadrupole_coupling_size_MHz": 6.93, "highest_NQR_line_MHz": 1.48}, "W": {"Vzz_1e21_V_per_m2": 5.94, "asymmetry": 0.38}, "B": {"Vzz_1e21_V_per_m2": 0.09, "asymmetry": 0.36, "Vzz_axis": "along c", "isotope": "11B", "quadrupole_coupling_size_MHz": 0.091, "highest_NQR_line_MHz": 0.046}}}, "structure": {"cell": {"a": 3.221, "b": 14.758, "c": 3.094}, "sites": [["Ti", "4c", 0, 0.0854, 0.25], ["W", "4c", 0, 0.2998, 0.25], ["B", "4c", 0, 0.4675, 0.25]], "relaxed_in": "r²SCAN", "starting_structure": "a calculated one from the Alexandria database"}, "ground_state": {"method": "r²SCAN", "program": "dft", "energy_above_hull_meV_per_atom": 7, "magnetic_order": "none"}, "notes_on_the_results": {"notes": ["By Löwdin's projections, B's p orbital along the axis of Vzz holds 0.85 electrons, and the two across it 0.96 each on average. These counts move charge from anions to cations, so they compare only between sites with like neighbours, and to about 0.03 electron. In our tests an imbalance of under 0.2 electron followed the gradient poorly.", "At Ti and W, a coarser mesh of k-points may change the gradient by up to a quarter, or by 0.04 × 10²¹ V/m² where it is small."]}, "run_times": {"this_property": ["r²SCAN single point with electric field gradients (6 atoms, 5,400 k-points): 14 s on 16 vCPUs (AMD EPYC).", "r²SCAN single point with electric field gradients (6 atoms, 2,700 k-points): 17 s on 4 vCPUs (AMD EPYC).", "r²SCAN single point (6 atoms, 1,200 k-points): 13 s on 4 vCPUs (AMD EPYC).", "Together these used 5.7 vCPU-minutes."]}}